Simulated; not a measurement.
{"formula": "C10H11Cl2NO2", "space_group": "Pc", "property": "spin–orbit splittings at the band edges", "method": {"name": "r²SCAN with spin–orbit coupling", "program": "dft", "known_error": "In our tests on 11 semiconductors with no atom heavier than tellurium, r²SCAN's split-off energies were typically 5% under the measured ones (in Carrier and Wei, arXiv:cond-mat/0403409), while its gaps are usually too narrow, and its spin splittings have had only one test against measurement (Sakano et al., arXiv:1205.3005)."}, "notes": ["The bands, and so the gap, were made self-consistent with spin–orbit coupling, with no atom moved.", "Coordinates of k are in the reciprocal axes of the conventional cell.", "The remaining notes are on the crystal's structure and ground state.", "In a crystal of molecules, the gap in r²SCAN+rVV10 was typically 35 to 45% narrower than by G₀W₀ in our tests."], "values": {"r²SCAN_gap_without_the_coupling_eV": 2.43, "r²SCAN_gap_with_the_coupling_eV": 2.43, "valence_top_at": "zone-boundary point k = (0, 0.5, 0)", "conduction_bottom_at": "zone-boundary point k = (0, 0.5, 0)", "valence_spin_splitting_meV": 0, "valence_spin_splitting_coefficient_α_eV_Å": "under 0.05", "conduction_spin_splitting_meV": 0, "conduction_spin_splitting_coefficient_α_eV_Å": "under 0.05"}, "structure": {"cell": {"a": 8.458, "b": 4.174, "c": 15.308, "beta": 106.71}, "sites": [["C", "2a", 0, 0.0004, 0], ["C", "2a", 0.0081, 0.0725, 0.0906], ["C", "2a", 0.1254, 0.2042, 0.4753], ["C", "2a", 0.1461, 0.0458, 0.6685], ["C", "2a", 0.6046, 0.4156, 0.8652], ["C", "2a", 0.6055, 0.4455, 0.5532], ["C", "2a", 0.7412, 0.2974, 0.9444], ["C", "2a", 0.742, 0.3639, 0.0345], ["C", "2a", 0.8681, 0.1136, 0.9296], ["C", "2a", 0.875, 0.2462, 0.1037], ["H", "2a", 0.0665, 0.3832, 0.4248], ["H", "2a", 0.1262, 0.0091, 0.7346], ["H", "2a", 0.1731, 0.2973, 0.6618], ["H", "2a", 0.2126, 0.3194, 0.5329], ["H", "2a", 0.4834, 0.3538, 0.8723], ["H", "2a", 0.4967, 0.4033, 0.0457], ["H", "2a", 0.6071, 0.3233, 0.3598], ["H", "2a", 0.5686, 0.2519, 0.5037], ["H", "2a", 0.6149, 0.3154, 0.8014], ["H", "2a", 0.6384, 0.3403, 0.6211], ["H", "2a", 0.8642, 0.0548, 0.86], ["O", "2a", 0.7526, 0.1683, 0.2179], ["O", "2a", 0.9746, 0.4574, 0.2499], ["N", "2a", 0.8677, 0.2948, 0.1976], ["Cl", "2a", 0.2502, 0.0285, 0.9192], ["Cl", "2a", 0.3384, 0.1607, 0.1744]], "relaxed_in": "r²SCAN+rVV10", "starting_structure": "a measured one from the Crystallography Open Database"}, "ground_state": {"method": "r²SCAN+rVV10", "program": "dft", "energy_above_hull_meV_per_atom": 353, "magnetic_order": "none"}, "notes_on_the_results": {"notes": ["Without the coupling, neither edge is a threefold level that lies clear of the other bands, so no split-off energy is given.", "Spins at the valence edge: the band's two branches lie within 1 meV of each other. Near the zone-boundary point k = (0, 0.5, 0) they have no splitting that is linear in k, or one with a coefficient under 0.05 eV Å. The fit gives about 0.007, which is too small to be resolved here.", "Spins at the conduction edge: the band's two branches lie within 1 meV of each other. Near the zone-boundary point k = (0, 0.5, 0) they have no splitting that is linear in k, or one with a coefficient under 0.05 eV Å.", "The remaining notes are on the crystal's structure and ground state.", "Its volume ends 9% smaller and its cell's b ends 8% shorter than in the measured structure from which it began. The calculation leaves out thermal and zero-point expansion."]}, "run_times": {"this_property": ["r²SCAN single point, 2 runs (52 atoms): 9 s (18 k-points) and 19 s (80 k-points) on 16 vCPUs (AMD EPYC).", "r²SCAN single point with band energies, 2 runs (52 atoms, 18 k-points): 8 s (bands at 5 k-points) and 20 s (bands at 55 k-points) on 16 vCPUs (AMD EPYC).", "r²SCAN+SOC single point with band energies (52 atoms, 18 k-points, with a search for the band edges over many further k-points): 1.8 min on 16 vCPUs (AMD EPYC).", "Together these used 44 vCPU-minutes."]}}